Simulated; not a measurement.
{"formula": "Mg2Cu4Al3", "space_group": "Cmce", "property": "electric field gradients and quadrupole couplings", "method": {"name": "r²SCAN", "program": "dft", "known_error": "In our tests on 74 crystals, 83 quadrupole couplings of various elements lay typically 10% from the measured ones, and within 25% four times in five, though small ones can be far off."}, "notes": ["The gradients are for atoms at rest. Vzz is the tensor's principal value of largest size. A coupling is the size of eQVzz/h, for the isotope's tabulated quadrupole moment Q (Stone, IAEA, INDC(NDS)-0833, 2021). A site's number counts its element's sites in the structure's order."], "caution": "Some of these results are doubtful; see the notes after them.", "values": {"sites": {"Mg": {"Vzz_1e21_V_per_m2": 1.07, "asymmetry": 0.63, "isotope": "25Mg", "quadrupole_coupling_size_MHz": 5.15, "highest_NQR_line_MHz": 1.45}, "Cu1": {"Vzz_1e21_V_per_m2": -2.78, "asymmetry": 0.07, "Vzz_axis": "at 33° to its shortest bond (to Al)", "isotope": "63Cu", "quadrupole_coupling_size_MHz": 14.8, "highest_NQR_line_MHz": 7.41}, "Cu2": {"Vzz_1e21_V_per_m2": -2.27, "asymmetry": 0.37, "Vzz_axis": "at 51° to its shortest bond (to Al)", "isotope": "63Cu", "quadrupole_coupling_size_MHz": 12.1, "highest_NQR_line_MHz": 6.18}, "Al1": {"Vzz_1e21_V_per_m2": -2.69, "asymmetry": 0.01, "isotope": "27Al", "quadrupole_coupling_size_MHz": 9.53, "highest_NQR_line_MHz": 2.86}, "Al2": {"Vzz_1e21_V_per_m2": 0.98, "asymmetry": 0.37, "isotope": "27Al", "quadrupole_coupling_size_MHz": 3.49, "highest_NQR_line_MHz": 1.02}}}, "structure": {"cell": {"a": 5.272, "b": 15.38, "c": 6.673}, "sites": [["Mg", "8f", 0, 0.0903, 0.3925], ["Cu", "8e", 0.25, 0.4217, 0.25], ["Cu", "8f", 0, 0.1618, 0.0132], ["Al", "4a", 0, 0, 0], ["Al", "8e", 0.25, 0.2566, 0.25]], "relaxed_in": "r²SCAN", "starting_structure": "a calculated one from the Alexandria database"}, "ground_state": {"method": "r²SCAN", "program": "dft", "energy_above_hull_meV_per_atom": 70, "magnetic_order": "none"}, "notes_on_the_results": {"notes": ["At Cu1, a coarser mesh of k-points changes the gradient by 12%.", "At Cu2, a coarser mesh of k-points changes the gradient by 10%.", "By Löwdin's projections, Cu1's d orbitals hold 9.77 electrons, and dxy + dx²−y² − (dxz + dyz)/2 − dz² is +0.03, with z along the axis of Vzz; Cu2's d orbitals hold 9.74 electrons, and dxy + dx²−y² − (dxz + dyz)/2 − dz² is +0.02, with z along the axis of Vzz. These counts move charge from anions to cations, so they compare only between sites with like neighbours, and to about 0.03 electron. A positive imbalance makes Vzz more positive, but uneven p orbitals, which aren't counted, often outweigh it.", "At Mg, Al1 and Al2, a coarser mesh of k-points may change the gradient by up to a quarter, or by 0.04 × 10²¹ V/m² where it is small."]}, "run_times": {"this_property": ["r²SCAN single point with electric field gradients, 2 runs (18 atoms): 17 s (756 k-points) and 30 s (320 k-points) on 16 vCPUs.", "r²SCAN single point (18 atoms, 320 k-points): 24 s on 16 vCPUs (Intel Xeon).", "Together these used 19 vCPU-minutes."]}}